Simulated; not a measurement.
{"formula": "BaBiAlS4", "space_group": "P2_1/m", "property": "band gap", "method": {"name": "HSE06, without phonons or spin–orbit coupling, but for the values that name the coupling", "program": "dft", "known_error": "In our tests on 56 compounds of Tl, Pb or Bi, HSE06 without spin–orbit coupling missed the measured gap by 0.5 eV on average, and was usually too wide."}, "notes": ["HSE06's band edges were sought on its k-mesh, at points where the ground state's bands lie at or near their edges, and where its own levels pointed to a narrower gap. So a place that symmetry doesn't fix is usually taken from those bands, and is only rough.", "The change that spin–orbit coupling makes to the gap is from HSE06 made self-consistent with it.", "In our tests on 16 gaps under 4 eV, HSE06 with the coupling was 0.2 eV narrower than measured on average, and it can be 1 eV narrower in an ionic crystal.", "Coordinates of k are in the reciprocal axes of the conventional cell."], "structure": {"cell": {"a": 6.646, "b": 6.741, "c": 8.441, "beta": 108.15}, "sites": [["Ba", "2e", 0.2356, 0.25, 0.4417], ["Bi", "2e", 0.2744, 0.25, 0.9698], ["Al", "2e", 0.7321, 0.25, 0.8178], ["S", "2e", 0.9217, 0.25, 0.644], ["S", "2e", 0.9395, 0.25, 0.0824], ["S", "4f", 0.4943, 0.0055, 0.2277]], "relaxed_in": "r²SCAN+rVV10", "starting_structure": "a calculated one from the Alexandria database"}, "values": {"band_gap_eV": 2.79, "gap_type": "indirect", "valence_top_at": "zone-boundary point k = (0.5, 0, −0.5)", "conduction_bottom_at": "near k = (0.02, 0.34, 0.48)", "least_direct_gap_eV": 2.92, "least_direct_gap_at": "zone-boundary point k = (0.5, 0, −0.5)", "band_gap_with_spin_orbit_eV": 2.36, "least_direct_gap_with_spin_orbit_eV": 2.43}, "ground_state": {"method": "r²SCAN+rVV10", "program": "dft", "energy_above_hull_meV_per_atom": 58, "band_gap_eV": 2.27, "band_gap_with_spin_orbit_eV": 1.86, "magnetic_order": "none"}, "run_times": {"this_property": ["HSE06 single point with band energies, 2 runs (14 atoms): 17 s (12 k-points, bands at 3 k-points) and 20 s (24 k-points, bands at 7 k-points) on 16 vCPUs (AMD EPYC).", "HSE06+SOC single point with band energies (14 atoms, 12 k-points, bands at 3 k-points): 76 s on 16 vCPUs (AMD EPYC).", "Together these used 30 vCPU-minutes."]}}